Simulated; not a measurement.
{"formula": "Cu2Ga3", "space_group": "C2/c", "property": "orbital make-up of the electronic states", "method": {"name": "r²SCAN, with Löwdin's projections of the states", "program": "our DFT code", "known_error": "In our tests on 61 crystals, our DFT code and VASP agreed within 0.05 eV on a centre and 1 point on a share nine times in ten, but another choice of orbitals often changes a share by 10 to 60% of itself, and typically moves a centre by 0.1 eV, or by 0.3 for an early metal's d and 0.7 for a metal's p."}, "notes": ["Our DFT code projects the states on free atoms' orbitals, made orthogonal by Löwdin's method, and our own script averages over energy, so counts and shares are approximate.", "A shell's centre is the mean energy of the middle 80% of its filled states, over all its element's atoms, and its marks are the means around their 10% and 90% points. Its count includes its share of the bonds, so a formally empty shell has one too.", "Energies are from the Fermi level, and states are counted down to −12 eV, or −17 for Ga 4s and Ga 4p. A shell may have gaps between its marks, so its centre is a mean and needn't be a level. Weight in a distant band can pull a mark far out, and the centre too.", "Densities of states are of both spins, and are converged to about 5%, except beside narrow peaks and in dips. Those at the Fermi level are averaged over about 0.1 eV, so beside a steep edge they take in its tail.", "The rest of the states lies in shells that aren't named, such as most elements' outer s, or in no orbital, as between the atoms. Most metals' empty p shells aren't projected on, so their neighbours' counts and shares take in part of that weight."], "values": {"filled_shells": {"Cu 3d": {"electrons_per_atom": 9.7, "centre_eV": -4.03, "lower_mark_eV": -5.1, "upper_mark_eV": -3.0}, "Ga 4s": {"electrons_per_atom": 1.2, "centre_eV": -6.84, "lower_mark_eV": -10.5, "upper_mark_eV": -1.5}, "Ga 4p": {"electrons_per_atom": 2.3, "centre_eV": -4.27, "lower_mark_eV": -9.0, "upper_mark_eV": -0.9}}, "states_at_the_fermi_level_per_eV_per_atom": 0.3, "mean_states_per_eV_per_atom_in_ranges_from_the_fermi_level": {"−1.5 to 0 eV": 0.26, "−0.3 to 0 eV": 0.28, "0 to 0.3 eV": 0.3, "0 to 1.5 eV": 0.3}, "shares_at_the_fermi_level_percent": {"Ga 4p": 52, "Ga 4s": 25, "Cu 3d": 15, "the rest": 8}, "states_at_the_fermi_level_per_eV_per_atom_of_its_element": {"Cu 3d": 0.11, "Ga 4s": 0.12, "Ga 4p": 0.26}}, "structure": {"cell": {"a": 12.064, "b": 4.277, "c": 6.934, "beta": 123.43}, "sites": [["Cu", "8f", 0.0791, 0.1824, 0.1729], ["Ga", "4e", 0, 0.692, 0.25], ["Ga", "8f", 0.1776, 0.3091, 0.6049]], "relaxed_in": "r²SCAN", "starting_structure": "a calculated one from the Alexandria database"}, "ground_state": {"method": "r²SCAN", "program": "our DFT code", "energy_above_hull_meV_per_atom": 58, "magnetic_order": "none"}, "notes_on_the_results": {"notes": ["Within 1.5 eV of the Fermi level the density of states, per eV and atom and averaged over about 0.1 eV, is highest (0.33) at +1.15 eV. Within 1.5 eV of the Fermi level it is lowest (0.24) at −0.80 eV."]}, "run_times": {"this_property": ["Our DFT code, r²SCAN single point with density of states (10 atoms, 10×10×10 k-mesh, 18×18×18 k-mesh for the density of states): 91 s on 16 vCPUs (AMD EPYC)."]}}